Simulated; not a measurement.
{"formula": "BaSr4In5", "space_group": "P4/mmm", "property": "relaxed structure and formation energy", "method": {"name": "r²SCAN", "program": "our DFT code", "known_error": "On alloys and other crystals with few anions or none in our tests, it missed measured formation enthalpies by 0.05 eV per atom and volumes by 1.5% on average. Its competing phases and elements may have used any of our builds. Put on one zero, their energies agreed within 0.13 meV per atom in nine of ten, but about one magnetic run in fifty ended in another state."}, "notes": ["A learned potential took the relaxation's first steps, and DFT finished it. No distortion of lower symmetry was looked for, except any that an order of spins or orbitals brings, so the crystal may be unstable against one.", "The hull is built from a list of measured and predicted phases of these elements, in the same method. Most of those were relaxed by a learned potential and then loosely by DFT, which in a few left the potential's cell as it was.", "A label such as Sr1 counts that element's sites, in the structure's order.", "The formation energy is relative to bcc Ba, fcc Sr (ferromagnetic in r²SCAN, unlike the real metal; the moments lower that metal by about 8 meV per Sr atom) and tetragonal In.", "Our list of phases has no other structure of this formula, so none was compared."], "caution": "Some of these results are doubtful; see the notes after them.", "structure": {"cell": {"a": 4.11, "c": 20.587}, "sites": [["Ba", "1a", 0, 0, 0], ["Sr", "2g", 0, 0, 0.2063], ["Sr", "2g", 0, 0, 0.4016], ["In", "1d", 0.5, 0.5, 0.5], ["In", "2h", 0.5, 0.5, 0.1114], ["In", "2h", 0.5, 0.5, 0.3028]], "relaxed_in": "r²SCAN", "before_relaxation": {"source": "a calculated one from the Alexandria database", "space_group": "P4/mmm", "cell": {"a": 4.14, "c": 20.323}, "sites": [["Ba", "1a", 0, 0, 0], ["Sr", "2g", 0, 0, 0.2068], ["Sr", "2g", 0, 0, 0.4023], ["In", "1d", 0.5, 0.5, 0.5], ["In", "2h", 0.5, 0.5, 0.1118], ["In", "2h", 0.5, 0.5, 0.3036]]}}, "values": {"formation_energy_eV_per_atom": -0.539, "energy_above_hull_meV_per_atom": 28, "cohesive_energy_eV_per_atom": 2.66, "band_gap_eV": 0.0, "states_at_fermi_level_per_eV_per_atom": 0.24, "unenhanced_sommerfeld_coefficient_mJ_per_K2_per_mol_of_atoms": 0.56, "density_g_per_cm3": 5.07, "volume_Å3_per_atom": 34.77, "magnetic_order": "antiferromagnetic", "kind_of_order_is_decided_in_this_method": true, "net_moment_μB_per_formula_unit": 0.0, "dimensions_of_bonding": 3, "is_polar": false, "nearest_neighbours_Å": {"Sr–In": 3.5, "Ba–In": 3.7}, "neighbours": {"Ba": "8 In at 3.70 Å, 4 Ba at 4.11 Å and 2 Sr at 4.25 Å", "Sr1": "8 In (4 at 3.50 and 4 at 3.52 Å), 5 Sr (1 at 4.02 and 4 at 4.11 Å) and 1 Ba at 4.25 Å", "Sr2": "8 In (4 at 3.54 and 4 at 3.55 Å) and 6 Sr (1 at 4.02, 1 at 4.05 and 4 at 4.11 Å)", "In1": "8 Sr at 3.54 Å", "In2": "4 Sr at 3.50 Å and 4 Ba at 3.70 Å", "In3": "8 Sr (4 at 3.52 and 4 at 3.55 Å)"}, "shortest_distances_of_other_pairs_Å": {"In–In": 3.94}, "lowest_mixture_of_other_formulas": [{"formula": "SrIn", "space_group": "Fdd2", "share_of_atoms": 0.8, "formation_energy_eV_per_atom": -0.564, "structure_is_from": "the Materials Project"}, {"formula": "BaIn", "space_group": "Cmcm", "share_of_atoms": 0.2, "formation_energy_eV_per_atom": -0.579, "structure_is_from": "the Materials Project"}], "energy_above_that_mixture_meV_per_atom": 28}, "repeats": [{"of": "relaxation and ground state", "report": ["VASP relaxed BaSr₄In₅ again in r²SCAN, from our DFT code's structure and magnetic order, with VASP's own PAW files and energies of the elements. Our DFT code's values are in brackets.", "It has space group P4/mmm, with a = 4.097 Å (4.110 Å), c = 20.612 Å (20.587 Å), and no atom shifted by more than 0.006 Å within the cell.", "Formation energy: −0.541 eV per atom (−0.539).", "Volume: 34.60 Å³ per atom (34.77).", "Gap: 0.00 eV (0.00).", "Largest site moment: 0.27 μB (0.28).", "The repeat ended in the magnetic order that it was started in.", "The repeat started only from the ground state's magnetic order, so it doesn't test which order is lowest."], "run_times": {"this_calculation": ["The learned potential PET-OMat, finite-difference Hessian to precondition DFT's relaxation (20 atoms): 10 s on 4 vCPUs (AMD EPYC)."]}}], "notes_on_the_results": {"notes": ["The states at the Fermi level are averaged over about 0.1 eV. Its bands overlap so little that this average may be what gives it most of them, so they and the Sommerfeld coefficient are only rough.", "The relaxed crystal is itself among the listed phases, one from Alexandria.", "Only some starts reach its moments, and DFT often gives such a metal moments that the real one lacks, so this one's may not be real.", "It has no gap, as the valence and conduction bands overlap, by at least 0.19 eV."]}, "run_times": {"relaxation_and_ground_state": ["The learned potential PET-MAD, first guess at the structure, which DFT may not use (10 atoms): 11 s on 4 vCPUs (AMD EPYC).", "Our DFT code, r²SCAN single point, 10 runs (10 atoms): from 11 s (98 k-points, light settings) to 31 s (98 k-points, spin-polarised, light settings) on 4 vCPUs (AMD EPYC), summing to 3.2 min.", "Our DFT code, r²SCAN single point, 11 runs (20 atoms, spin-polarised): from 10 s (49 k-points, light settings) to 38 s (144 k-points) on 16 vCPUs (AMD EPYC), summing to 3.5 min.", "Our DFT code, r²SCAN relaxation, 3 runs (4 steps): from 10 s (10 atoms, 128 k-points) to 31 s (20 atoms, 81 k-points, spin-polarised) on 16 vCPUs (AMD EPYC), summing to 58 s.", "Our DFT code, r²SCAN single point with band energies, 3 runs (20 atoms, 144 k-points, spin-polarised): from 26 s (bands at 22 k-points) to 60 s (bands at 48 k-points) on 16 vCPUs (AMD EPYC), summing to 2.1 min.", "Together these used 2.0 vCPU-hours."]}}